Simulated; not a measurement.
{"formula": "Rb3PaU2S6", "space_group": "C2/m", "property": "electric field gradients and quadrupole couplings", "method": {"name": "r²SCAN+rVV10", "program": "dft", "known_error": "In our tests on 74 crystals, none a known magnet or with a U, 83 quadrupole couplings lay typically 10% from the measured ones, but small ones can be far off, and in four salts with nearly degenerate d orbitals Fe's Mössbauer splittings were mostly 1.6 to 3 times too large."}, "notes": ["The gradients are for atoms at rest. Vzz is the tensor's principal value of largest size. A coupling is the size of eQVzz/h, for the isotope's tabulated quadrupole moment Q (Stone, IAEA, INDC(NDS)-0833, 2021). A site's number counts its element's sites in the structure's order.", "Spin–orbit coupling is left out, which can move the gradients at and beside Pa and U. In our tests it moved some heavy elements' by next to nothing, and Bi's in Bi₂Se₃ by over half.", "The gradients are those of the magnetic state, whose order, uneven filling of the orbitals or slight distortion can give a site a gradient or an asymmetry that the structure's symmetry forbids. Where it makes a site's atoms differ, the largest is given. An NQR line leaves out the hyperfine field of that order, which would split it.", "The remaining notes are on the crystal's structure and ground state.", "Few compounds of Pa have been made, so a missing competing phase is likelier than usual.", "A partly filled 5f shell has several states in r²SCAN, and a calculation can end in one that is up to 0.1 eV per atom above the lowest, with another gap and another ranking of the magnetic orders.", "The ground state's moments on protactinium and uranium are the spins alone, without the orbital moments that spin–orbit coupling brings. The real moments on protactinium and uranium, and their order, may be quite different, or they may vanish.", "r²SCAN puts the filled 5f levels of protactinium and uranium too high and the empty ones too low, which can close a gap.", "r²SCAN+rVV10 can give a metal moments that are too large, or that the real one lacks, and can choose the wrong order."], "caution": "Some of these results are doubtful; see the notes after them.", "structure": {"cell": {"a": 7.033, "b": 12.183, "c": 8.089, "beta": 106.85}, "sites": [["Rb", "2a", 0, 0, 0], ["Rb", "4g", 0, 0.3319, 0], ["Pa", "2d", 0, 0.5, 0.5], ["U", "4h", 0, 0.1665, 0.5], ["S", "4i", 0.2395, 0, 0.7014], ["S", "8j", 0.2308, 0.3361, 0.7008]], "relaxed_in": "r²SCAN+rVV10", "starting_structure": "a calculated one from the Alexandria database"}, "values": {"sites": {"Rb1": {"Vzz_1e21_V_per_m2": -6.5, "asymmetry": 0.03, "Vzz_axis": "at 43° to its shortest bond (to S)", "isotope": "87Rb", "quadrupole_coupling_size_MHz": 21.0, "highest_NQR_line_MHz": 10.5}, "Rb2": {"Vzz_1e21_V_per_m2": -6.47, "asymmetry": 0.02, "Vzz_axis": "at 43° to its shortest bond (to S)", "isotope": "87Rb", "quadrupole_coupling_size_MHz": 20.9, "highest_NQR_line_MHz": 10.4}, "Pa": {"Vzz_1e21_V_per_m2": null}, "U": {"Vzz_1e21_V_per_m2": null}, "S1": {"Vzz_1e21_V_per_m2": -0.42, "asymmetry": 0.11, "isotope": "33S", "quadrupole_coupling_size_MHz": 0.704, "highest_NQR_line_MHz": 0.352}, "S2": {"Vzz_1e21_V_per_m2": -0.43, "asymmetry": 0.15, "isotope": "33S", "quadrupole_coupling_size_MHz": 0.724, "highest_NQR_line_MHz": 0.363}}}, "ground_state": {"method": "r²SCAN+rVV10", "program": "dft", "energy_above_hull_meV_per_atom": 11, "magnetic_order": "antiferromagnetic"}, "notes_on_the_results": {"notes": ["In 10²¹ V/m², Vzz comes out as +6.9 (asymmetry 0.02) at Pa and +10.7 (asymmetry 0.01) at U. That isn't given as a value, since the f shell may be partly filled, and this calculation can't be relied on for which of its orbitals are filled.", "At S1 and S2, a coarser mesh of k-points may change the gradient by up to a quarter, or by 0.04 × 10²¹ V/m² where it is small.", "The remaining notes are on the crystal's structure and ground state.", "Spin–orbit coupling takes the ground state's density of states at the Fermi level from 0.43 to 0.29 per eV per atom."]}, "run_times": {"this_property": ["r²SCAN+rVV10 single point with electric field gradients, 2 runs (24 atoms, spin-polarised): 3.5 min (147 k-points) and 6.0 min (324 k-points) on 16 vCPUs (Intel Xeon)."]}}